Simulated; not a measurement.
{"formula": "Ra5Al5Pb", "space_group": "P-6m2", "property": "relaxed structure and formation energy", "method": {"name": "r²SCAN", "program": "dft", "known_error": "On alloys and other crystals with few anions or none in our tests, it missed measured formation enthalpies by 0.05 eV per atom and volumes by 1.5% on average."}, "notes": ["A learned potential took the relaxation's first steps, and DFT finished it. No distortion of lower symmetry was looked for, except any that an order of spins or orbitals brings, so the crystal may be unstable against one.", "The values with spin–orbit coupling rest on a further run, with no atom moved. All the others leave it out.", "The hull is built from a list of measured and predicted phases of these elements, in the same method. Most of those were relaxed by a learned potential and then loosely by DFT, which in a few left the potential's cell as it was.", "Without spin–orbit coupling, which lowers free atoms of Tl, Pb, Bi and Po, the cohesive energy is too high.", "The states at the Fermi level are averaged over about 0.1 eV.", "A label such as Ra1 counts that element's sites, in the structure's order.", "The formation energy is relative to bcc Ra, fcc Al and fcc Pb.", "Our list of phases has no other structure of this formula, so none was compared.", "Nearly all the compounds of Ra from which the hull is built are copies of like elements' compounds, so a missing competing phase is likelier than usual.", "Radium has no stable isotope, so this crystal is radioactive."], "structure": {"cell": {"a": 6.444, "c": 11.131}, "sites": [["Ra", "1a", 0, 0, 0], ["Ra", "2h", "1/3", "2/3", 0.3309], ["Ra", "2i", "2/3", "1/3", 0.2025], ["Al", "2g", 0, 0, 0.3574], ["Al", "3k", 0.8044, 0.1956, 0.5], ["Pb", "1c", "1/3", "2/3", 0]], "relaxed_in": "r²SCAN", "before_relaxation": {"source": "a calculated one, made by putting other elements into a structure from the Materials Project or the Crystallography Open Database, with its cell estimated from like compounds, by learned potentials and a fit to DFT's volumes", "space_group": "P-6m2", "cell": {"a": 6.283, "c": 11.502}, "sites": [["Ra", "1a", 0, 0, 0], ["Ra", "2h", "1/3", "2/3", 0.3269], ["Ra", "2i", "2/3", "1/3", 0.2035], ["Al", "2g", 0, 0, 0.3401], ["Al", "3k", 0.8126, 0.1874, 0.5], ["Pb", "1c", "1/3", "2/3", 0]]}}, "values": {"formation_energy_eV_per_atom": -0.305, "energy_above_hull_meV_per_atom": 0, "cohesive_energy_eV_per_atom": 2.86, "band_gap_eV": 0.0, "states_at_fermi_level_per_eV_per_atom": 0.37, "unenhanced_sommerfeld_coefficient_mJ_per_K2_per_mol_of_atoms": 0.87, "density_g_per_cm3": 6.11, "volume_Å3_per_atom": 36.39, "magnetic_order": "none", "formation_energy_with_spin_orbit_eV_per_atom": -0.312, "band_gap_with_spin_orbit_eV": 0.0, "states_at_fermi_level_with_spin_orbit_per_eV_per_atom": 0.38, "dimensions_of_bonding": 3, "is_polar": false, "nearest_neighbours_Å": {"Al–Al": 2.66, "Ra–Al": 3.65, "Ra–Pb": 3.68}, "neighbours": {"Ra1": "3 Pb at 3.72 Å, 2 Al at 3.98 Å and 6 Ra at 4.35 Å", "Ra2": "1 Pb at 3.68 Å, 9 Al (3 at 3.73 and 6 at 3.75 Å) and 4 Ra (1 at 3.77 and 3 at 3.99 Å)", "Ra3": "6 Al (3 at 3.65 and 3 at 4.10 Å), 7 Ra (3 at 3.99, 3 at 4.35 and 1 at 4.51 Å) and 3 Pb at 4.35 Å", "Al1": "3 Al at 2.70 Å and 7 Ra (3 at 3.73, 1 at 3.98 and 3 at 4.10 Å) [1 more Al at 3.17 Å]", "Al2": "4 Al (2 at 2.66 and 2 at 2.70 Å) and 6 Ra (2 at 3.65 and 4 at 3.75 Å)", "Pb": "11 Ra (2 at 3.68, 3 at 3.72 and 6 at 4.35 Å)"}, "lowest_mixture_of_other_formulas": [{"formula": "Ra3Al5", "space_group": "P6_3/mmc", "share_of_atoms": 0.727, "formation_energy_eV_per_atom": -0.187, "structure_is_by_analogy": true}, {"formula": "Ra2Pb", "space_group": "Pnma", "share_of_atoms": 0.273, "formation_energy_eV_per_atom": -0.61, "structure_is_by_analogy": true}], "energy_above_that_mixture_meV_per_atom": -3}, "notes_on_the_results": {"notes": ["The relaxed crystal is itself among the listed phases, one built by analogy with a form of Ba₅Al₅Pb.", "No moments survive from a start with parallel spins."]}, "run_times": {"relaxation_and_ground_state": ["The learned potential PET-MAD, first guess at the structure, which DFT may not use (11 atoms): 11 s on 4 vCPUs (AMD EPYC).", "r²SCAN single point, 3 runs (11 atoms): from 39 s (144 k-points, light settings) to 82 s (144 k-points, spin-polarised, light settings) on 4 vCPUs (Intel Xeon), summing to 3.2 min.", "r²SCAN relaxation, 2 runs (11 atoms): 49 s (320 k-points, 3 steps) and 80 s (144 k-points, 9 steps) on 16 vCPUs (Intel Xeon).", "r²SCAN single point with band energies (11 atoms, 144 k-points, bands at 64 k-points): 42 s on 16 vCPUs (Intel Xeon).", "r²SCAN single point with density of states (11 atoms, 75 k-points, 600-point k-mesh for the density of states): 26 s on 16 vCPUs (Intel Xeon).", "r²SCAN+SOC single point with density of states (11 atoms, 75 k-points, 600-point k-mesh for the density of states): 2.4 min on 16 vCPUs (Intel Xeon).", "Together these used 1.7 vCPU-hours."]}}